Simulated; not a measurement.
{"formula": "Sc2Mn2Sn2C", "space_group": "C2/m", "property": "plasma frequency and Fermi velocity", "method": {"name": "r²SCAN", "program": "The DFT code and BoltzTraP2 26.3.1", "known_error": "In our tests on 28 metals, its plasma frequencies missed the measured ones by 13% in the median and were mostly too high, most of all in the magnets Fe and FeSn, at 1.7 and 2.6 times the measured."}, "notes": ["BoltzTraP2 interpolated the bands from 736 irreducible k-points. The sums over the Fermi surface are at 300 K, without spin–orbit coupling. The plasma frequency is Drude's, unscreened. All electrons are taken to have one mean free path λ, which isn't calculated. Correlations that make electrons heavier are left out.", "These are the figures of the magnetic order that is given, and can change much with that order.", "The remaining notes are on the crystal's structure and ground state.", "r²SCAN can give a metal moments that are too large, or that the real one lacks, and can choose the wrong order."], "structure": {"cell": {"a": 11.48, "b": 3.342, "c": 7.379, "beta": 118.06}, "sites": [["Sc", "4i", 0.4606, 0, 0.7633], ["Mn", "4i", 0.1816, 0, 0.0504], ["Sn", "4i", 0.1545, 0, 0.6403], ["C", "2a", 0, 0, 0]], "relaxed_in": "r²SCAN", "starting_structure": "a calculated one from the Alexandria database"}, "values": {"plasma_frequency_eV": 2.75, "rms_fermi_velocity_1e5_m_per_s": 3.79, "resistivity_times_mean_free_path_1e-16_ohm_m2": 26.7, "lowest_plasma_frequency_eV": 1.63, "highest_plasma_frequency_eV": 4.08, "resistivity_times_mean_free_path_along_best_axis_1e-16_ohm_m2": 13.5, "resistivity_times_mean_free_path_along_worst_axis_1e-16_ohm_m2": 59.9}, "ground_state": {"method": "r²SCAN", "program": "dft", "energy_above_hull_meV_per_atom": 38, "magnetic_order": "antiferromagnetic"}, "notes_on_the_results": {"notes": ["The plasma frequency is 4.08 eV along b, 1.84 at 13° from the normal to the ab plane and 1.63 at 13° from a, with a root mean square of 2.75. On their own k-mesh, these sums have 0.36 states per eV and atom at the Fermi level.", "The resistivity times λ is 13.5 × 10⁻¹⁶ Ω m² along b, 46.2 at 4° from the normal to the ab plane and 59.9 at 4° from a, with a harmonic mean of 26.7."]}, "run_times": {"this_property": ["r²SCAN single point with band energies, 6 runs (14 atoms, 432 k-points, spin-polarised): from 46 s (bands at 112 k-points) to 92 s (bands at 320 k-points) on 16 vCPUs (AMD EPYC), summing to 6.9 min.", "BoltzTraP2, band interpolation and Boltzmann transport, 3 runs (14 atoms, 16 bands): from 5 s (112 irreducible k-points) to 7 s (736 irreducible k-points) on 4 vCPUs (AMD EPYC), summing to 18 s.", "Together these used 1.9 vCPU-hours."]}}